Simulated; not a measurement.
{"formula": "BaPd4Al8", "space_group": "I4/mmm", "property": "optical response and colour of a metal", "method": {"name": "r²SCAN", "program": "dft", "known_error": "In our tests on 21 metals, its reflectance near 633 nm missed the measured one by 4 percentage points in the median, but by 19 to 28 in copper, TiN and AuAl₂, and in an earlier test by 38 in VN."}, "notes": ["The spectrum is that of independent particles, without local fields or spin–orbit coupling. The free electrons' damping isn't calculated, but taken as 0.1 eV. The transitions between bands are smeared by 0.1 eV, and their lifetimes, which would smooth peaks and dips, are left out.", "A reflectance is a flat surface's at normal incidence, and the colour is that of its mirror reflection in daylight. They and ε are means over polarisations. The film is free-standing and has that mean ε, and the sunlight is AM1.5G. The sphere is far smaller than the wavelength, and a value for a range is a mean over photon energy.", "The lowest plasmon is taken as the first energy at which ε₁ rises through zero with an ε₂ under 2, or under 5 if that zero is sharp. The strongest peak of energy loss can lie far higher. Over 8 eV ε₁ often grazes zero, so the plasmon can be many eV wide, and another zero could have counted. Its energy hasn't been tested against measurement."], "values": {"unscreened_plasma_energy_of_free_electrons_eV": 4.27, "least_unscreened_plasma_energy_over_polarisations_eV": 3.63, "polarisation_of_plasmon_and_onset": "across c", "lowest_plasmon_eV": 14.86, "interband_onset_eV": null, "reflectance_percent": {"450 nm": 51, "550 nm": 53, "633 nm": 55, "650 nm": 55}, "permittivity_at_633_nm": {"ε1": -0.9, "ε2": 19}, "interband_ε2": {"0.5 eV": 61, "0.75 eV": 35, "1 eV": 38, "1.25 eV": 36, "1.5 eV": 25, "2 eV": 18, "3 eV": 15, "5 eV": 6.7}, "plasmonic_quality_−ε1/ε2_at_633_nm": 0.05, "colour_CIELAB": {"L*": 78, "a*": 1, "b*": 2, "C*": 2}, "sunlight_absorbed_by_an_opaque_piece_percent": 40, "daylight_through_a_10_nm_film_percent": 25, "width_of_hyperbolic_range_eV": 0.0, "absorption_of_a_small_sphere_in_water_um2_per_um3": {"400 to 700 nm": 15, "700 to 1350 nm": 5.0}, "mean_interband_ε2_from_800_to_2500_nm": 36}, "structure": {"cell": {"a": 9.026, "c": 5.421}, "sites": [["Ba", "2a", 0, 0, 0], ["Pd", "8f", 0.25, 0.25, 0.25], ["Al", "8i", 0.3526, 0, 0], ["Al", "8j", 0.2693, 0.5, 0]], "relaxed_in": "r²SCAN", "starting_structure": "a guess, made by putting other elements into a known structure and scaling its cell"}, "ground_state": {"method": "r²SCAN", "program": "dft", "energy_above_hull_meV_per_atom": 87, "magnetic_order": "none"}, "notes_on_the_results": {"notes": ["The free electrons' plasma energy is 4.27 eV (4.6 across c and 3.6 along c). The plasmon is given for light polarised across c, where the crystal conducts best. With the transitions between bands, the lowest plasmon lies at 14.86 eV, where that polarisation's ε₁ rises through zero and ε₂, with the free electrons' part, is 0.98.", "For light polarised across c, the ε₂ of the transitions between bands is already over 1 at 0.3 eV, the lowest energy that is looked at, so no onset is given. A clear window, in which it stays under 1 just above the plasmon, is looked for only where the plasmon lies under 5 eV.", "At 633 nm, by axis, ε is −4.2 + 17i across c and 5.7 + 21i along c. Depending on the polarisation, it reflects 57% across c and 51% along c, a contrast of 5 points by the unrounded values.", "The absorption of a small sphere of it in water has no strong, clear peak between 0.5 and 5 eV, but rises to 80 μm² per μm³ by 5 eV. The sphere's plasmon needs ε₁ near −3.5 and a small ε₂.", "From 1.45 eV to 2.82 eV, ε₁ is negative for one polarisation and positive for another, and that is the widest of several such stretches. But to count as hyperbolic it has to be larger in size than ε₂ in both, and no such range is 0.05 eV wide. Within that stretch it comes nearest at 1.80 eV, where ε is −7.9 + 18i across c and 7.3 + 18i along c."]}, "run_times": {"this_property": ["r²SCAN single point with independent-particle optics (13 atoms, 256 k-points, 128-point k-mesh for the optics, 145 bands, k·p interpolation between the k-points): 78 s on 4 vCPUs (AMD EPYC)."]}}